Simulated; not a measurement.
{"formula": "La3CuCo2O9", "space_group": "P-3c1", "property": "magnetic ground state among collinear orders", "method": {"name": "r²SCAN+U (U = 2.3 eV on Co)", "program": "dft", "known_error": "On oxides and halides with a U in our tests, it told rightly whether a magnet has a net moment or is an antiferromagnet in 158 of 184, missed measured ordered moments by 0.3 μB on average, and gave an order to 10 of 11 that really have none. Its competing phases and elements may have used any of our builds. Put on one zero, their energies agreed within 0.13 meV per atom in nine of ten, but about one magnetic run in fifty ended in another state."}, "notes": ["The moments are spins alone, and a site's is that within a sphere whose radius is about 0.4 of its atom's shortest bond.", "A label such as O1 counts that element's sites, in the structure's order.", "r²SCAN binds monovalent Cu in oxides too weakly against divalent Cu and the metal, by about 0.1 eV for each Cu atom in our test against measurement. So it makes Cu₂O unstable against CuO and Cu, though the real one is stable."], "caution": "Some of these results are doubtful; see the notes after them.", "structure": {"cell": {"a": 5.502, "c": 13.212}, "sites": [["La", "2a", 0, 0, 0.25], ["La", "4d", "1/3", "2/3", 0.0822], ["Cu", "2b", 0, 0, 0], ["Co", "4d", "1/3", "2/3", 0.333], ["O", "6f", 0.4422, 0, 0.25], ["O", "12g", 0.1125, 0.3375, 0.9161]], "relaxed_in": "r²SCAN+U (U = 2.3 eV on Co)", "starting_structure": "a calculated one from the Materials Project"}, "values": {"magnetic_order": "antiferromagnetic", "kind_of_order_is_decided_in_this_method": true, "net_moment_μB_per_formula_unit": 0.0, "site_moments_μB": {"Cu": [0.76, -0.76], "Co": [2.18, -2.18, 1.53, -1.53], "O1": [0.03, -0.03], "O2": [0.14, -0.14, 0.0]}, "list_of_orders": [{"order": "Co opposed to Cu (spins opposed in none of the Co–Co pairs at 3.86 Å, all of the Co–Cu pairs at 3.87 Å and none of the Cu–Cu pairs at 6.61 Å)", "energy_meV_per_magnetic_atom": 0}, {"order": "the ground state's order (spins opposed in none of the Co–Co pairs at 3.86 Å, half of the Co–Cu pairs at 3.87 Å and all of the Cu–Cu pairs at 6.61 Å)", "energy_meV_per_magnetic_atom": 7.9}, {"order": "spins opposed in none of the Co–Co pairs at 3.86 Å, half of the Co–Cu pairs at 3.87 Å and none of the Cu–Cu pairs at 6.61 Å (0.4 μB on Cu)", "energy_meV_per_magnetic_atom": 32}, {"order": "spins opposed in all of the Co–Co pairs at 3.86 Å, all of the Co–Cu pairs at 3.87 Å and all of the Cu–Cu pairs at 6.61 Å", "energy_meV_per_magnetic_atom": 134}]}, "ground_state": {"method": "r²SCAN+U", "program": "dft", "energy_above_hull_meV_per_atom": 16}, "notes_on_the_results": {"notes": ["By their coarse meshes of k-points, the list's energies can be several meV off.", "Spins are opposed in half of the Co–Cu pairs at 3.87 Å and in half at 5.43 Å. The spins form (001) layers 2.2 Å apart, three up and three down. The pairs that O bridges at over 140° are Co–O–Co at 3.86 Å (161°), all parallel; and Co–O–Cu at 3.87 Å (162°), half opposed.", "This is the lowest state found from 18 collinear starts. The list's distances and energies, per Cu or Co atom, are from rougher runs with fewer k-points, on the structure relaxed from parallel spins. With the two compared states relaxed and with the full k-points, this state lies 15.8 meV per Cu or Co atom below the state that parallel spins led to. The order that is lowest in the list ends 15.8 meV per Cu or Co atom above this one. Some spins of a parallel start turned over by themselves, so there is no relaxed parallel state to compare with. The list leaves out further states, from +39 up. In the list, the states at 0, +32 and +134 are metals.", "In its magnetic order, a distortion shifts atoms by up to 0.05 Å, which is averaged out in the structure that is given. Before that averaging, half of Co has 6 O (3 at 1.96 and 3 at 2.01 Å) and half has 6 O (3 at 1.91 and 3 at 1.92 Å); Cu has 6 O (3 at 1.95 and 3 at 2.00 Å).", "The electrons with a U may settle in several states, and this is the lowest that a search found in this cell. A run that starts from free atoms' orbitals, with high parallel spins, ends instead in another insulating state with moments of 2.8 μB. That lies 13 meV per atom above the lowest state that a search of the orbitals finds, with both on a starting guess that a learned potential had relaxed and DFT hadn't.", "The crystal has moments on Cu, which has no U, and in our tests on such compounds the gap in r²SCAN+U was typically a third of HSE06's."]}}